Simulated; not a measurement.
{"formula": "MnWO4", "space_group": "P2/c", "property": "the elastic constants, and the bulk, shear and Young's moduli", "method": {"name": "small strains, starting from the crystal as relaxed in LDA", "program": "our DFT code", "run_in": "LDA", "as_run": ["Our DFT code strained the relaxed crystal, in LDA."], "in_general": "The cell is strained slightly along each independent direction, its atoms are relaxed, and the elastic constants are read from the stresses, in the ground state's own method and magnetic order. The moduli are Hill's means for a dense polycrystal at 0 K. They say how a perfect crystal gives at first, and nothing of when it yields or breaks. Our DFT code, VASP or ABINIT gives the forces and stresses, and our own scripts fit the constants to them. Outside our DFT code they also relax the atoms, and they correct VASP's stress for its cutoff."}, "notes": ["Our DFT code strained the relaxed crystal, in LDA."], "structure": {"cell": {"a": 4.613, "b": 5.601, "c": 4.921, "beta": 90.83}, "sites": [["Mn", "2e", 0, 0.1653, 0.25], ["W", "2f", 0.5, 0.6736, 0.25], ["O", "4g", 0.2372, 0.1237, 0.5975], ["O", "4g", 0.2792, 0.3892, 0.0698]], "relaxed_in": "LDA", "starting_structure": "a measured one from the Crystallography Open Database"}, "values": {"bulk_modulus_in_GPa": 149, "shear_modulus_in_GPa": 71, "Young's_modulus_in_GPa": 184}, "notes_on_the_results": {"notes": ["Elastic constants in GPa (atoms relaxed under strains of about 1%, x along a and y in the plane of a and b): C₁₁ = 205, C₁₂ = 102, C₁₃ = 111, C₂₂ = 221, C₂₃ = 107, C₃₃ = 299, C₄₄ = 75.8, C₅₅ = 83.8, C₆₆ = 68.1, C₁₅ = 9.8, C₂₅ = −1.4, C₃₅ = 18.6, C₄₆ = −7.2.", "A polycrystal, by Hill's mean: bulk modulus 149 GPa, shear modulus 71.2 GPa, Young's modulus 184 GPa, Poisson's ratio 0.29."]}, "run_times": {"this_calculation": ["Our DFT code, LDA relaxation in a fixed cell for the elastic constants, 9 runs (48 atoms, 128 k-points, spin-polarised): from 98 s (1 step) to 10 min (12 steps) on 16 vCPUs, summing to 54 min."]}}